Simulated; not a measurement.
{"formula": "MgCo2Ge2", "space_group": "I4/mmm", "property": "optical response and colour of a metal", "method": {"name": "r²SCAN", "program": "dft", "known_error": "In our tests on 21 metals, its reflectance near 633 nm missed the measured one by 4 percentage points in the median, but by 19 to 28 in copper, TiN and AuAl₂, and in an earlier test by 38 in VN."}, "notes": ["The spectrum is that of independent particles, without local fields or spin–orbit coupling. The free electrons' damping isn't calculated, but taken as 0.1 eV. The transitions between bands are smeared by 0.1 eV, and their lifetimes, which would smooth peaks and dips, are left out.", "A reflectance is a flat surface's at normal incidence, and the colour is that of its mirror reflection in daylight. They and ε are means over polarisations. The film is free-standing and has that mean ε, and the sunlight is AM1.5G. The sphere is far smaller than the wavelength, and a value for a range is a mean over photon energy. The dip is the lowest clear local minimum from 390 to 750 nm, and its place is only rough.", "The lowest plasmon is taken as the first energy at which ε₁ rises through zero with an ε₂ under 2, or under 5 if that zero is sharp. The strongest peak of energy loss can lie far higher. Over 8 eV ε₁ often grazes zero, so the plasmon can be many eV wide, and another zero could have counted. Its energy hasn't been tested against measurement.", "The remaining notes are on the crystal's structure and ground state.", "r²SCAN puts the magnetic metals Cr, Fe and Co too low in energy beside many of their compounds, so one that has been made can seem unstable, most of all where that element is among its competing phases."], "values": {"unscreened_plasma_energy_of_free_electrons_eV": 4.26, "least_unscreened_plasma_energy_over_polarisations_eV": 3.81, "polarisation_of_plasmon_and_onset": "along c", "lowest_plasmon_eV": 16.67, "interband_onset_eV": null, "reflectance_percent": {"450 nm": 39, "550 nm": 36, "633 nm": 51, "650 nm": 54}, "permittivity_at_633_nm": {"ε1": -4.0, "ε2": 12}, "dip_in_reflectance": {"wavelength_nm": 540, "reflectance_percent": 36}, "interband_ε2": {"0.5 eV": 35, "0.75 eV": 24, "1 eV": 20, "1.25 eV": 28, "1.5 eV": 32, "2 eV": 11, "3 eV": 16, "5 eV": 7.8}, "plasmonic_quality_−ε1/ε2_at_633_nm": 0.33, "colour_CIELAB": {"L*": 70, "a*": 11, "b*": 0, "C*": 11}, "sunlight_absorbed_by_an_opaque_piece_percent": 46, "daylight_through_a_10_nm_film_percent": 42, "width_of_hyperbolic_range_eV": 0.0, "absorption_of_a_small_sphere_in_water_um2_per_um3": {"400 to 700 nm": 16, "700 to 1350 nm": 5.4}, "mean_interband_ε2_from_800_to_2500_nm": 27}, "structure": {"cell": {"a": 3.85, "c": 9.92}, "sites": [["Mg", "2a", 0, 0, 0], ["Co", "4d", 0, 0.5, 0.25], ["Ge", "4e", 0, 0, 0.3754]], "relaxed_in": "r²SCAN", "starting_structure": "a calculated one from the Alexandria database"}, "ground_state": {"method": "r²SCAN", "program": "dft", "energy_above_hull_meV_per_atom": 84, "magnetic_order": "none"}, "notes_on_the_results": {"notes": ["The free electrons' plasma energy is 4.26 eV (3.8 across c and 5.0 along c). The plasmon is given for light polarised along c, where the crystal conducts best. That polarisation's ε₁ first rises through zero at 2.01 eV, but with an ε₂ of 6.9 that is too damped to count as a plasmon. The lowest zero that is sharp, or has little loss, is the plasmon at 16.67 eV.", "Up to 8 eV, the mean ε₂ of the transitions between bands has local peaks of 36 at 0.6 eV, 34 at 1.4 eV and 17 at 3.1 eV. For light polarised along c, the ε₂ of the transitions between bands is already over 1 at 0.3 eV, the lowest energy that is looked at, so no onset is given. A clear window, in which it stays under 1 just above the plasmon, is looked for only where the plasmon lies under 5 eV.", "At 633 nm, by axis, ε is −5.7 + 14i across c and −0.61 + 7.4i along c. Depending on the polarisation, it reflects 58% across c and 39% along c, a contrast of 19 points.", "Between 0.5 and 5 eV, a small sphere of it in water absorbs with its most prominent peak at 2.12 eV, where its cross-section for each volume is 20 μm² per μm³ and ε is 2.0 + 5.7i for the polarisation that absorbs most. By 5 eV that cross-section has risen further, to 61. The sphere's plasmon needs ε₁ near −3.5 and a small ε₂.", "From 3.27 eV to 4.08 eV, ε₁ is negative for one polarisation and positive for another, and that is the widest of several such stretches. But to count as hyperbolic it has to be larger in size than ε₂ in both, and no such range is 0.05 eV wide. Within that stretch it comes nearest at 3.78 eV, where ε is −1.7 + 10i across c and 3.0 + 17i along c."]}, "run_times": {"this_property": ["r²SCAN single point with independent-particle optics (5 atoms, 864 k-points, 71 bands, k·p interpolation between the k-points): 50 s on 4 vCPUs (AMD EPYC)."]}}